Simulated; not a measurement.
{"formula": "EuGdSe2", "space_group": "R-3m", "property": "Mössbauer parameters", "of": {"nucleus": "151Eu"}, "method": {"name": "r²SCAN+rVV10", "program": "dft", "known_error": "In our tests its isomer shifts missed 26 measured ones by 1.3 mm/s on average, of a range of 14."}, "notes": ["The parameters are for atoms at rest. Velocities are for the γ ray of 21.54 keV. The coupling is eQVzz, for the ground level's tabulated quadrupole moment Q of +903 mb (Stone, IAEA, INDC(NDS)-0833, 2021).", "The isomer shift is against EuF₃, from the density at the nucleus by a straight line that is fitted to the measured shifts of 26 sites. It spreads the shifts of Eu(II) about half as widely again as they are measured. For Eu(III) it has held only in oxides and a fluoride. Beside Cl and Br, r²SCAN left that ion partly divalent, and its shift 4 mm/s too low. We haven't compared this nucleus's calculated couplings with measured ones.", "Spin–orbit coupling is left out, which can move the gradients at and beside Eu and Gd. In our tests it moved some heavy elements' by next to nothing, and Bi's in Bi₂Se₃ by over half.", "The gradients are those of the magnetic state, whose order, uneven filling of the orbitals or slight distortion can give a site a gradient or an asymmetry that the structure's symmetry forbids.", "In a metal, Eu that is really trivalent or of intermediate valence can come out too nearly divalent, with a shift that is several mm/s too low.", "The remaining notes are on the crystal's structure and ground state.", "r²SCAN puts Eu's filled 4f levels too high, which narrows the gap of a compound of divalent Eu or closes it, and its volume can be 5% too small."], "caution": "The crystal's structure or ground state is in some doubt; see the notes after the results.", "structure": {"cell": {"a": 4.159, "c": 20.696}, "sites": [["Eu", "3a", 0, 0, 0], ["Gd", "3b", 0, 0, 0.5], ["Se", "6c", 0, 0, 0.2467]], "relaxed_in": "r²SCAN+rVV10", "starting_structure": "a guess, made by putting other elements into another crystal's structure, and relaxing or resizing it with learned potentials"}, "values": {"sites": {"Eu": {"isomer_shift_mm_per_s": -11.1, "quadrupole_coupling_mm_per_s": -1.47, "Vzz_1e21_V_per_m2": -1.17, "asymmetry": 0, "Vzz_axis": "along c"}}}, "ground_state": {"method": "r²SCAN+rVV10", "program": "dft", "energy_above_hull_meV_per_atom": 1, "magnetic_order": "ferrimagnetic", "kind_of_order_is_decided_in_this_method": false}, "notes_on_the_results": {"notes": ["No hyperfine field is given, since in our tests at Eu and Gd its contact part was 3 to 8 times the whole measured field.", "The remaining notes are on the crystal's structure and ground state.", "The magnetic order is undecided, since the lowest states are too close to rank with confidence.", "r²SCAN+rVV10 can choose the wrong magnetic order in a metal."]}, "run_times": {"this_property": ["r²SCAN+rVV10 single point with electric field gradients, with its SCF unconverged (4 atoms, 10,976 k-points, spin-polarised): 12 min on 16 vCPUs (Intel Xeon).", "r²SCAN+rVV10 single point with electric field gradients, 2 runs (4 atoms, spin-polarised): 2.1 min (4,000 k-points) and 7.0 min (10,976 k-points) on 16 vCPUs (Intel Xeon).", "Together these used 5.6 vCPU-hours."]}}